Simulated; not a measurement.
{"formula": "BaV2O6", "space_group": "P2_1/c", "property": "electronic permittivity and Born charges", "method": {"name": "HSE06 perturbation theory, with the ions held, on the structure from r²SCAN", "program": "dft", "known_error": "In our tests of HSE06 on 19 crystals without moments, the electronic permittivity was typically 2% from the measured one, and at worst 35% too low."}, "notes": ["The indices and the reflectance, at normal incidence, hold well below the gap and above the vibrations, and the polarisability is by Clausius and Mossotti's relation. A single permittivity is a mean over directions, and the single index and the reflectance follow from the mean electronic permittivity. The principal indices are listed lowest first, and the birefringence is their spread.", "Tensors have x along a and y in the plane of a and b, and a Born tensor is that of the atom at its site's listed position, with a row for each direction of the field. An element's sites are numbered in the structure's order.", "The structure's stability wasn't tested in HSE06.", "The remaining notes are on the crystal's structure and ground state.", "In our tests on thirteen oxides of pentavalent V, the gap in r²SCAN was from 13% narrower than the measured one to 30% wider, and more often wider."], "values": {"electronic_permittivity": 4.55, "refractive_index": 2.13, "principal_refractive_indices": [1.954, 2.152, 2.283], "birefringence": 0.33, "reflectance_below_the_gap": 0.131, "electronic_polarisability_Å3_per_formula_unit": 15.5, "electronic_permittivity_tensor": [[3.84, 0, -0.16], [0, 4.63, 0], [-0.16, 0, 5.19]], "born_charges_e": [{"site": "Ba", "mean": 2.9, "tensor": [[3.16, 0.24, -0.16], [0.03, 3.14, -0.18], [0.08, -0.14, 2.41]]}, {"site": "V", "mean": 5.38, "tensor": [[3.83, -0.02, -0.31], [-0.45, 5.35, 0.61], [-0.53, -1.15, 6.97]]}, {"site": "O1", "mean": -1.63, "tensor": [[-3.01, 0.15, 0.02], [0.46, -0.98, -0.09], [0.02, 0.05, -0.9]]}, {"site": "O2", "mean": -2.87, "tensor": [[-1.18, -0.73, 0.63], [-1.16, -3.85, 2.41], [1.16, 2.36, -3.59]]}, {"site": "O3", "mean": -2.33, "tensor": [[-1.22, -0.12, -0.26], [-0.1, -2.09, -0.26], [-0.69, -0.84, -3.68]]}]}, "structure": {"cell": {"a": 4.563, "b": 5.302, "c": 9.934, "beta": 93.85}, "sites": [["Ba", "2a", 0, 0, 0], ["V", "4e", 0.4071, 0.029, 0.3559], ["O", "4e", 0.0488, 0.0395, 0.3491], ["O", "4e", 0.4886, 0.6551, 0.716], ["O", "4e", 0.4976, 0.7182, 0.9766]], "relaxed_in": "r²SCAN", "starting_structure": "a guess, made by putting other elements into another crystal's structure, and relaxing or resizing it with learned potentials"}, "ground_state": {"method": "r²SCAN", "program": "dft", "energy_above_hull_meV_per_atom": 26, "magnetic_order": "none"}, "notes_on_the_results": {"notes": ["The remaining notes are on the crystal's structure and ground state.", "The crystal lies 26 meV per atom above another structure of this formula, one from the Materials Project in space group C222."]}, "run_times": {"this_property": ["HSE06 single point (18 atoms, 24 k-points): 15 s on 16 vCPUs (AMD EPYC).", "HSE06 DFPT permittivity and Born charges with their ground state (18 atoms, 24 k-points, further k-points of its own for the field's response): 67 s on 16 vCPUs (AMD EPYC).", "Together these used 22 vCPU-minutes."]}}